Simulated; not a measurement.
{"defect": "In in place of Al", "place": "2.3 Å into the amorphous Al₂O₃ from interface 1, amorphous In₃GaZn₂O₈ under amorphous Al₂O₃", "stack": "amorphous Al₂O₃ on amorphous In₃GaZn₂O₈", "series": ["In on the Al site of amorphous Al₂O₃ in a stack of amorphous Al₂O₃ on amorphous In₃GaZn₂O₈, by its depth at interface 1, amorphous In₃GaZn₂O₈ under amorphous Al₂O₃"], "model": "The clean cell has 270 atoms and is 11.0 × 11.0 Å in the plane. It repeats 15 Å of amorphous In₃GaZn₂O₈ and 12 Å of amorphous Al₂O₃, with no vacuum. The periodic stack has 15 Å of amorphous In₃GaZn₂O₈ and 12 Å of amorphous Al₂O₃, with two abrupt interfaces and no hydrogen. Both glasses were melted and quenched together, with walls to keep their cations from mixing, on the learned potential NEP89, and then annealed on the learned potential PET-MAD, while a restraint kept the layers from polarising along the normal. This one was chosen from 8 that r²SCAN relaxed, by their energies, gaps, built-in fields and odd coordinations. It was quenched as InGaZnO₄, and In then replaced half of the Ga, evenly in depth and on the sites with more neighbours. r²SCAN aged it by keeping whichever of 882 local disturbances lowered it, and relaxed its atoms and its period at a fixed area. The glass rearranged on that replacement, with atoms moving by up to 2.1 Å, so a site may have other neighbours than in the InGaZnO₄ stack. It is one model of many possible local structures.", "method": "Plane-wave PAW DFT in our DFT code, with waves that fade out about a cutoff of 510 eV and end at 561, the one k-point (¼, ¼, ¼) and 0.01 eV of Gaussian smearing. The meta-GGA r²SCAN and the screened hybrid HSE06 each relaxed all the atoms, at a fixed lattice. The learned potential PET-MAD, which knows no charge, relaxed 48 starts near this site and proposed 18 forms. Rough neutral single points, and then the relaxed states' orbitals, suggested which charges could be stable with the Fermi level between about -0.2 and 3.9 eV on HSE06's scale below. No charge past ±4 was tried, nor past ±2 in a cell that differs from the clean one only by an O atom or an added H. r²SCAN relaxed the likeliest forms, and some that were built by rule, with the charge 0 or −1. In each charge that it held, it also relaxed any new form among the lowest two that another learned potential found from those forms and 32 or more distortions. That search had two rounds, whose starts and forms are counted together, repeats included. The second had more and other distortions, and handed up to twice as many forms to r²SCAN. HSE06 relaxed the lowest of them and further starts, with the charge 0 or −1. Each charge's lowest state was then solved again, in every functional, with a free spin and a search for lower electronic states. A charge counts only if it stays at the defect. Its periodic images are removed by this study's own solution of Komsa and Pasquarello's model, with a Gaussian charge and a fitted dipole between layers of calculated permittivity, lined up at the far atoms. As a check, HSE06 relaxed each state again in a cell of twice the area, without that search. A layer's band edges are calculated apart, in the same functional on a k-mesh, and lined up by the potential at its inner atoms. They are the bulk material's, and lack a thin layer's confinement, though a monolayer's are those of the lone sheet. A crystal's have r²SCAN's shift from spin–orbit coupling, which nothing else has, and a glass's lie in the tails of its bands. No energy has vibrations or temperature.", "known_errors": "Against 10 measured levels of dangling bonds at Si and SiC under SiO₂, HSE06 was 0.58 eV off on average (28% of the gap). That failed our check, as it did no better between like cases than predicting no change. On Si its +1/0 levels were on average 0.31 eV too low (28%), and its 0/−1 levels 0.13 eV too high (12%). On SiC those of a C adatom over a second-layer C, which may not be the measured centre, were 2.01 eV too high (62%). Against 46 measured levels of main-group defects in bulk crystals, placed in the middle of such stacks' channels, HSE06 gave a value for 43, and was 0.13 eV off on average (7% of the gap). That missed our marks, but beat predicting no change between like cases. Against 24 measured levels of transition metals placed likewise, HSE06 was 0.18 eV off on average (13% of the gap). That passed our check. Against 9 measured levels in insulators, which are less surely assigned, HSE06 gave a value for 7, and was 0.54 eV off on average (8% of the insulator's calculated gap), mostly too low. That missed our marks, but beat predicting no change between like cases. Against 36 measured valence offsets at insulators, HSE06 was 0.73 eV off on average (36% of their size), mostly too low. That missed our marks, but beat predicting no change between like cases. HSE06's isotropic hyperfine couplings were a median of 22% from 9 measured ones. That missed our marks, but beat predicting no change between like cases. A 4×4 k-mesh moved r²SCAN's formation energies of seven defects by up to 0.03 eV (about 1%) in a stack on Si that is 12 Å wide, and a Si vacancy's by 0.18 eV (about 5%) in one of 11 Å. The search for forms had one round unless the method says two, and it can miss a lower one, above all in a glass. After one round, a harder search put some charge over 0.1 eV lower in r²SCAN in 18 of 70 random defects, by 0.55 eV on average (19% of those formation energies) and up to 1.3. After two, a third round did so in 8 of 50 others, by 0.47 eV on average (23% of those formation energies) and up to 1.0. A state with fewer than two unpaired electrons had our DFT code's light search for lower electronic states, and its standard one lowered none of 180 such states. In 139 defects, VASP's r²SCAN levels on the same structures differed by 0.02 eV on average (0.8% of the first layer's HSE06 gap).", "notes": ["In charge 0 the atoms ended in different forms in HSE06 and r²SCAN, so part of their difference is one of structure.", "None of the other charges that were tried gave HSE06 a deep level in that range. This cell can't show a shallow level.", "The defect may have further levels in its own layer's wider gap, since a charge whose orbital lies in the bands of amorphous In₃GaZn₂O₈ can't be kept on it here.", "In HSE06 the valence band of amorphous Al₂O₃ reaches into the gap of amorphous In₃GaZn₂O₈, to 0.06 eV, so a level or a Fermi level under that lies in that band."], "conventions": "Edges, levels and orbitals count from each functional's own valence edge of amorphous In₃GaZn₂O₈, where that layer comes nearest to the defect. A formation energy has the Fermi level there, and exchanges atoms with tetragonal In and fcc Al. A solid element has its r²SCAN structure, a dense k-mesh, and no spin unless it's Cr, Mn, Fe, Co or Ni. A hybrid's energy for a metal is a doubtful zero, as the program often warned there of an unstable state, and its search lowered Co and Ni by 0.1 to 0.3 eV an atom. Atoms keep their numbers in the clean stack. The near atoms' places count from the defect's centre, with z across the layers. Each is at its periodic image nearest that, so a bond may cross the cell's edge. An IAO charge is an atom's charge in our DFT code's intrinsic atomic orbitals.", "the_site_in_the_clean_stack_in_HSE06": {"atoms": [{"atom": "Al178", "bonds_angstrom": ["O 1.739", "O 1.764", "O 1.784", "O 1.793"], "bond_angles_degrees": [99.2, 102.4, 108.5, 111.4, 112.4, 121.2], "iao_charge": 1.33}]}, "band_edges_eV": {"HSE06": {"amorphous In₃GaZn₂O₈": {"valence": 0.0, "conduction": 2.26}, "amorphous Al₂O₃": {"valence": 0.06, "conduction": 5.5}}, "HISS": {"amorphous In₃GaZn₂O₈": {"valence": 0.0, "conduction": 3.19}, "amorphous Al₂O₃": {"valence": -0.03, "conduction": 6.48}}, "TASK": {"amorphous In₃GaZn₂O₈": {"valence": 0.0, "conduction": 2.07}, "amorphous Al₂O₃": {"valence": -0.06, "conduction": 6.06}}, "r²SCAN": {"amorphous In₃GaZn₂O₈": {"valence": 0.0, "conduction": 1.18}, "amorphous Al₂O₃": {"valence": 0.04, "conduction": 4.41}}}, "lowest held charges as the Fermi level rises through the gap of amorphous In₃GaZn₂O₈": {"HSE06": ["0"], "HISS": ["0"], "TASK": ["0"], "r²SCAN": ["0"]}, "charge_states": [{"charge": "0", "formation_energy_eV": {"HSE06": 4.52, "HISS": 4.61, "r²SCAN": 4.38}, "in_HSE06": {"net_spin_moment_mu_B": 0, "atoms": [{"atom": "In271", "bonds_angstrom": {"O262": 2.001, "O101": 2.051, "O122": 2.115, "O199": 2.127, "O264": 2.301}, "iao_charge": 1.31}, {"atom": "In25", "bonds_angstrom": {"O117": 2.067, "O106": 2.068, "O225": 2.087, "O122": 2.153, "O264": 2.155}, "iao_charge": 1.29, "iao_charge_in_the_clean_stack": 1.31}, {"atom": "O229", "bonds_angstrom": {"Al183": 1.762, "Al171": 1.847, "Al172": 1.886}, "bond_angles_degrees": [91.9, 93.6, 166.5], "iao_charge": -0.91, "iao_charge_in_the_clean_stack": -0.86}, {"atom": "Zn44", "bonds_angstrom": {"O193": 1.875, "O138": 1.877, "O74": 2.106, "O104": 2.181}, "bond_angles_degrees": [87.7, 88.3, 94.2, 106.7, 108.3, 153.4], "iao_charge": 1.51, "iao_charge_in_the_clean_stack": 1.52}, {"atom": "O264", "bonds_angstrom": {"In25": 2.155, "In14": 2.16, "Ga11": 2.286, "In271": 2.301}, "bond_angles_degrees": [86.1, 89.5, 94.1, 105.9, 106.9, 158.7], "iao_charge": -0.86, "iao_charge_in_the_clean_stack": -1.0}, {"atom": "O134", "bonds_angstrom": {"Al149": 1.755, "Al182": 1.812, "Al171": 1.961}, "bond_angles_degrees": [91.0, 115.2, 130.6], "iao_charge": -0.89, "iao_charge_in_the_clean_stack": -0.89}, {"atom": "Al179", "bonds_angstrom": {"O112": 1.747, "O216": 1.77, "O106": 1.781, "O62": 1.805}, "bond_angles_degrees": [89.8, 102.4, 103.2, 112.5, 113.6, 132.4], "iao_charge": 1.29, "iao_charge_in_the_clean_stack": 1.27}, {"atom": "Al183", "bonds_angstrom": {"O122": 1.718, "O205": 1.726, "O220": 1.739, "O229": 1.762}, "bond_angles_degrees": [94.2, 106.4, 107.5, 112.9, 115.0, 117.8], "iao_charge": 1.31, "iao_charge_in_the_clean_stack": 1.35}], "new_bonds_angstrom": {"Ga11–O264": 2.29, "In25–O264": 2.16, "Zn44–O104": 2.18, "O101–In271": 2.05, "O122–In271": 2.12, "O134–Al171": 1.96, "Al183–O229": 1.76, "O199–In271": 2.13, "O262–In271": 2.0, "O264–In271": 2.3}, "broken_bonds_angstrom": {"In25–O229": 3.31, "Zn44–O264": 2.72, "O134–Al179": 2.72, "Al183–O199": 3.22}, "largest_move_of_a_host_atom_angstrom": {"within 5 Å": 1.29, "beyond": 0.38}, "included_correction_for_periodic_images_eV": -0.02, "near_atoms_angstrom": {"In271": [0.0, 0.0, 0.0], "O262": [-0.93, -1.72, 0.44], "O101": [-1.21, 1.34, -0.97], "O122": [2.11, -0.1, -0.16], "O199": [-0.09, 0.12, 2.12], "O264": [0.38, -0.52, -2.21], "Al183": [2.68, 1.17, 0.86], "Ga11": [-0.54, 1.51, -2.69], "O137": [-2.16, 1.74, 1.55], "Al157": [0.16, -3.14, 0.57], "Al164": [-1.87, 2.61, 0.08], "O205": [1.8, 2.64, 0.66], "In25": [2.34, 0.38, -2.24], "O115": [1.69, -2.9, -0.34], "Al147": [-2.29, -2.0, 1.47], "Al145": [-1.27, 1.2, 3.02], "O106": [1.26, 2.11, -2.54], "In14": [0.71, -2.66, -2.3], "O220": [3.1, 0.68, 2.47], "O225": [3.09, -1.57, -2.23], "O216": [-0.87, 3.42, -2.77], "O193": [-1.11, 0.81, -4.27], "O229": [4.15, 1.8, 0.13], "Zn44": [-0.87, -1.03, -4.56], "Al179": [0.85, 3.84, -2.71], "O138": [-0.26, -2.74, -4.09], "Al171": [3.56, 3.54, 0.3], "O117": [3.6, 0.99, -3.76], "O134": [3.28, 4.15, -1.54], "O62": [0.89, 5.22, -1.54], "Al172": [-5.08, 2.32, -0.28], "Al182": [2.56, -5.29, -0.95], "O74": [-2.75, -1.88, -4.99], "O112": [1.49, 4.23, -4.28], "Al149": [4.62, 3.86, -2.64], "O104": [-0.38, -1.26, -6.68]}}, "change of HSE06's formation energy in a cell of twice the area, eV": -0.02, "higher_forms_without_the_electronic_search": {"r²SCAN": [{"eV_higher": 0.08, "net_spin_moment_mu_B": 0, "new_bonds_angstrom": {"In25–O264": 2.16, "Zn44–O104": 2.22, "O101–In271": 2.06, "O122–In271": 2.13, "O134–Al171": 1.97, "Al183–O229": 1.77, "O199–In271": 2.14, "O262–In271": 2.01, "O264–In271": 2.31}, "broken_bonds_angstrom": {"In25–O229": 3.31, "Zn44–O264": 2.62, "O134–Al179": 2.68, "Al183–O199": 3.2}}]}}], "to_add_to_HSE06's_formation_energies_eV": {"with Al from amorphous Al₂O₃ that is in equilibrium with the element O": -7.49}, "charges_tried_and_not_held": {"HSE06": {"−1": "an electron lay in the stack's own empty states, wholly or in part"}, "r²SCAN": {"−1": "an electron lay in the stack's own empty states, wholly or in part"}}, "agreement_of_the_functionals": {"formation_energies_of_one_sign": "1 of 1"}, "run_times": ["r²SCAN relaxation in our DFT code (270 atoms): 64 s on 16 vCPUs (AMD EPYC).", "search of the defect's forms with the learned potential PET-MAD, 2 runs (270 atoms): 249 to 269 s each on 16 vCPUs (AMD EPYC, Intel Xeon).", "r²SCAN single point with a search for lower states in our DFT code (270 atoms): 129 s on 16 vCPUs (AMD EPYC).", "r²SCAN rough single points on the proposed forms in our DFT code, 6 runs (270 atoms): 31 to 201 s each on 16 vCPUs (AMD EPYC, AMD EPYC 9755, Intel Xeon, Intel Xeon 6975P-C).", "r²SCAN relaxation in our DFT code, 8 runs (270 atoms): 13 to 30 s each on one H100.", "relaxations with a learned potential, and not DFT, 2 runs (270 atoms): 9 to 20 s each on one shared H100.", "r²SCAN single point with a search for lower states in our DFT code (270 atoms): 13 s on one H100.", "HSE06 relaxation in our DFT code, 2 runs (270 to 540 atoms): 25 to 32 s each on one H200.", "HSE06 single point with a search for lower states in our DFT code (270 atoms): 598 s on 32 vCPUs (AMD EPYC).", "HSE06 relaxation in our DFT code, 4 runs (270 to 540 atoms): 16 to 45 s each on one H100.", "HSE06 single point with a search for lower states in our DFT code (270 atoms): 38 s on one H100.", "HISS single point with a search for lower states in our DFT code (270 atoms): 86 s on one H100.", "HISS single point with a search for lower states in our DFT code (270 atoms): 909 s on 32 vCPUs (Intel Xeon).", "TASK single point with a search for lower states in our DFT code (270 atoms): 16 s on one H100.", "TASK single point with a search for lower states in our DFT code (270 atoms): 136 s on 16 vCPUs (AMD EPYC)."]}